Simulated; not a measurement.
{"formula": "Sr2LaRuO6", "space_group": "P2_1/c", "property": "magnetic ordering temperature, exchange couplings and magnons", "method": {"name": "r²SCAN fit to collinear orders' energies, with a classical Monte Carlo", "program": "The DFT code and UppASD 6.0.2", "known_error": "On insulators in our tests, it came within a quarter of the measured ordering temperature for 8 of 17, and was mostly too high."}, "notes": ["These values belong to the calculated collinear order, which may well not be the real one, and another order would have others.", "The couplings are from the energies of collinear orders, with the relaxed crystal held. 17 runs were made, in cells of up to 40 atoms. The k-meshes have 16 to 36 points.", "The model leaves out anisotropy, which can hold a collinear order against a small gain.", "The Curie–Weiss temperature is much rougher than an ordering temperature, and can have the wrong sign where couplings compete.", "A coupling's neighbours are the number of such pairs that an atom of its first site has, on average.", "With the same couplings, quantum spins S would have mean-field and Curie–Weiss temperatures (S + 1)/S times as large as these classical ones.", "The remaining notes are on the crystal's structure and ground state.", "r²SCAN can choose the wrong magnetic order, or give one to a crystal that really has none."], "caution": "Some of these results are doubtful; see the notes after them.", "values": {"neel_temperature_K": null, "mean_field_temperature_K": null, "curie_weiss_temperature_K": -145, "model_keeps_the_order": false, "magnon_bandwidth_meV": null, "mean_spins_with_what_they_induce_μB": {"Ru": 3.0}, "chief_couplings": [{"pair": "Ru–Ru", "distance_Å": 5.86, "neighbours": 2, "spins": "parallel", "J_meV": -2.24}, {"pair": "Ru–Ru", "distance_Å": 5.89, "neighbours": 4, "spins": "opposed", "J_meV": -3.68}, {"pair": "Ru–Ru", "distance_Å": 5.95, "neighbours": 4, "spins": "opposed", "J_meV": -2.35}, {"pair": "Ru–Ru", "distance_Å": 6.0, "neighbours": 2, "spins": "parallel", "J_meV": -3.59}, {"pair": "Ru–Ru", "distance_Å": 8.35, "neighbours": 2, "spins": "parallel", "J_meV": -0.2}, {"pair": "Ru–Ru", "distance_Å": 8.38, "neighbours": 2, "spins": "parallel", "J_meV": -0.64}]}, "structure": {"cell": {"a": 5.857, "b": 5.997, "c": 10.134, "beta": 124.49}, "sites": [["Sr", "4e", 0.2641, 0.0468, 0.7502], ["La", "2a", 0, 0, 0], ["Ru", "2d", 0.5, 0, 0.5], ["O", "4e", 0.1832, 0.0331, 0.2761], ["O", "4e", 0.2784, 0.6858, 0.0466], ["O", "4e", 0.3742, 0.2314, 0.054]], "relaxed_in": "r²SCAN", "starting_structure": "a calculated one from the Alexandria database"}, "ground_state": {"method": "r²SCAN", "program": "dft", "energy_above_hull_meV_per_atom": 25, "magnetic_order": "antiferromagnetic"}, "notes_on_the_results": {"notes": ["They are fitted to E = −Σ J e·e over pairs of unit vectors, so a positive J favours parallel spins. There are 6 couplings, out to 8.4 Å, which take in those of longer bonds. The fit misses the energies by 0.16 meV per spin, where those energies span 24 meV per spin.", "All of one atom's couplings add up to: Ru +10.8 meV. In such a sum each counts as positive where it favours this order. In the model, parallel spins lie 24 meV per spin above this order, with the structure held.", "Cooled in UppASD, the model ends in a spiral or canted state, 0.74 meV per spin below this order. That gain is 12.1% of the cooled state's energy. In that state the Ru–Ru pairs at 5.89 Å that are opposed in this order have a mean cosine of −0.60, and the Ru–Ru pairs at 6.00 Å that are parallel in this order have a mean cosine of −0.14.", "In a classical Monte Carlo (UppASD) the cooled state orders at 18 K, against 47 K in mean field. Since that state isn't the collinear order that was calculated, neither of its temperatures is given as a value.", "The remaining notes are on the crystal's structure and ground state.", "Without a U, the gap in r²SCAN of a compound with moments on an open d shell can be several times too narrow.", "The ground state leaves out spin–orbit coupling, which is strong on Ru, and can change or remove the moments, and with them the order and any gap."]}, "run_times": {"this_property": ["r²SCAN single point, 16 runs (spin-polarised): from 7 s (20 atoms, 36 k-points) to 28 s (40 atoms, 16 k-points) on 16 vCPUs (AMD EPYC), summing to 4.8 min.", "r²SCAN single point (20 atoms, 36 k-points, spin-polarised): 19 s on 4 vCPUs (AMD EPYC).", "UppASD, classical Heisenberg Monte Carlo temperature scan with the model's ground state (2 spins and 16 couplings per cell, supercells of some thousands of spins): 2.2 min on 16 vCPUs (AMD EPYC).", "Together these used 1.9 vCPU-hours."]}}